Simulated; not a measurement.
{"formula": "YZn4Si2", "space_group": "Cmmm", "property": "electric field gradients and quadrupole couplings", "method": {"name": "r²SCAN", "program": "dft", "known_error": "In our tests on 74 crystals, 83 quadrupole couplings of various elements lay typically 10% from the measured ones, and within 25% four times in five, though small ones can be far off."}, "notes": ["The gradients are for atoms at rest. Vzz is the tensor's principal value of largest size. A coupling is the size of eQVzz/h, for the isotope's tabulated quadrupole moment Q (Stone, IAEA, INDC(NDS)-0833, 2021). A site's number counts its element's sites in the structure's order."], "caution": "Some of these results are doubtful; see the notes after them.", "values": {"sites": {"Y": {"Vzz_1e21_V_per_m2": 4.45, "asymmetry": 0.06}, "Zn1": {"Vzz_1e21_V_per_m2": 1.99, "asymmetry": 0.19, "Vzz_axis": "along a", "isotope": "67Zn", "quadrupole_coupling_size_MHz": 5.87, "highest_NQR_line_MHz": 1.75}, "Zn2": {"Vzz_1e21_V_per_m2": 2.33, "asymmetry": 0.12, "Vzz_axis": "along c", "isotope": "67Zn", "quadrupole_coupling_size_MHz": 6.89, "highest_NQR_line_MHz": 2.06}, "Si": {"Vzz_1e21_V_per_m2": 2.32, "asymmetry": 0.1}}}, "structure": {"cell": {"a": 3.975, "b": 14.554, "c": 3.971}, "sites": [["Y", "2a", 0, 0, 0], ["Zn", "4i", 0, 0.3111, 0], ["Zn", "4j", 0, 0.1838, 0.5], ["Si", "4j", 0, 0.4193, 0.5]], "relaxed_in": "r²SCAN", "starting_structure": "a calculated one from the Alexandria database"}, "ground_state": {"method": "r²SCAN", "program": "dft", "energy_above_hull_meV_per_atom": 91, "magnetic_order": "none"}, "notes_on_the_results": {"notes": ["At Y and Si, a coarser mesh of k-points may change the gradient by up to a quarter, or by 0.04 × 10²¹ V/m² where it is small."]}, "run_times": {"this_property": ["r²SCAN single point with electric field gradients, 2 runs (7 atoms): 9 s (1,728 k-points) and 15 s (3,528 k-points) on 16 vCPUs (AMD EPYC)."]}}